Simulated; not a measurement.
{"formula": "Zr6Rh5Zn", "space_group": "Immm", "property": "optical response and colour of a metal", "method": {"name": "r²SCAN", "program": "dft", "known_error": "In our tests on 21 metals, its reflectance near 633 nm missed the measured one by 4 percentage points in the median, but by 19 to 28 in copper, TiN and AuAl₂, and in an earlier test by 38 in VN."}, "notes": ["The spectrum is that of independent particles, without local fields or spin–orbit coupling. The free electrons' damping isn't calculated, but taken as 0.1 eV. The transitions between bands are smeared by 0.1 eV, and their lifetimes, which would smooth peaks and dips, are left out.", "A reflectance is a flat surface's at normal incidence, and the colour is that of its mirror reflection in daylight. They and ε are means over polarisations. The film is free-standing and has that mean ε, and the sunlight is AM1.5G. The sphere is far smaller than the wavelength, and a value for a range is a mean over photon energy. The dip is the lowest clear local minimum from 390 to 750 nm, and its place is only rough.", "The lowest plasmon is taken as the first energy at which ε₁ rises through zero with an ε₂ under 2, or under 5 if that zero is sharp. The strongest peak of energy loss can lie far higher. Over 8 eV ε₁ often grazes zero, so the plasmon can be many eV wide, and another zero could have counted. Its energy hasn't been tested against measurement."], "values": {"unscreened_plasma_energy_of_free_electrons_eV": 3.37, "least_unscreened_plasma_energy_over_polarisations_eV": 2.74, "polarisation_of_plasmon_and_onset": "along b", "lowest_plasmon_eV": 12.56, "interband_onset_eV": null, "reflectance_percent": {"450 nm": 39, "550 nm": 48, "633 nm": 57, "650 nm": 58}, "permittivity_at_633_nm": {"ε1": -5.3, "ε2": 15}, "dip_in_reflectance": {"wavelength_nm": 440, "reflectance_percent": 39}, "interband_ε2": {"0.5 eV": 150, "0.75 eV": 67, "1 eV": 45, "1.25 eV": 30, "1.5 eV": 22, "2 eV": 15, "3 eV": 12, "5 eV": 13}, "plasmonic_quality_−ε1/ε2_at_633_nm": 0.35, "colour_CIELAB": {"L*": 76, "a*": 5, "b*": 11, "C*": 12}, "sunlight_absorbed_by_an_opaque_piece_percent": 39, "daylight_through_a_10_nm_film_percent": 35, "width_of_hyperbolic_range_eV": 0.0, "absorption_of_a_small_sphere_in_water_um2_per_um3": {"400 to 700 nm": 18, "700 to 1350 nm": 4.9}, "mean_interband_ε2_from_800_to_2500_nm": 53}, "structure": {"cell": {"a": 4.585, "b": 6.532, "c": 14.364}, "sites": [["Zr", "4g", 0, 0.2436, 0], ["Zr", "8l", 0, 0.2482, 0.3302], ["Rh", "2b", 0, 0.5, 0.5], ["Rh", "4i", 0, 0, 0.1672], ["Rh", "4j", 0.5, 0, 0.3571], ["Zn", "2c", 0.5, 0.5, 0]], "relaxed_in": "r²SCAN", "starting_structure": "a calculated one from the Alexandria database"}, "ground_state": {"method": "r²SCAN", "program": "dft", "energy_above_hull_meV_per_atom": 76, "magnetic_order": "none"}, "notes_on_the_results": {"notes": ["The free electrons' plasma energy is 3.37 eV (3.6 along a, 3.7 along b and 2.7 along c). The plasmon is given for light polarised along b, where the crystal conducts best. That polarisation's ε₁ first rises through zero at 2.33 eV, but with an ε₂ of 11 that is too damped to count as a plasmon. The lowest zero that is sharp, or has little loss, is the plasmon at 12.56 eV.", "Up to 8 eV, the mean ε₂ of the transitions between bands has a local peak of 17 at 3.8 eV. For light polarised along b, the ε₂ of the transitions between bands is already over 1 at 0.3 eV, the lowest energy that is looked at, so no onset is given. A clear window, in which it stays under 1 just above the plasmon, is looked for only where the plasmon lies under 5 eV.", "At 633 nm, depending on the polarisation, it reflects 56% along a, 57% along b and 58% along c, a contrast of 2 points.", "Between 0.5 and 5 eV, a small sphere of it in water absorbs with its most prominent peak at 2.36 eV, where its cross-section for each volume is 22 μm² per μm³ and ε is −1.6 + 11i for the polarisation that absorbs most. By 5 eV that cross-section has risen further, to 43. The sphere's plasmon needs ε₁ near −3.5 and a small ε₂.", "From 4.04 eV to 4.30 eV, ε₁ is negative for one polarisation and positive for another, and that is the widest of several such stretches. But to count as hyperbolic it has to be larger in size than ε₂ in both, and no such range is 0.05 eV wide. Within that stretch it comes nearest at 4.20 eV, where ε is 1.1 + 17i along a, −0.93 + 15i along b and 0.42 + 15i along c."]}, "run_times": {"this_property": ["r²SCAN single point with independent-particle optics (12 atoms, 320 k-points, 160-point k-mesh for the optics, 206 bands, k·p interpolation between the k-points): 4.0 min on 4 vCPUs (Intel Xeon)."]}}